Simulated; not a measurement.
{"formula": "CuNiCoSe4", "space_group": "Imma", "property": "relaxed structure and formation energy", "method": {"name": "r²SCAN", "program": "dft", "known_error": "On magnetic metals in our tests, it missed measured formation enthalpies by 0.08 eV per atom and volumes by 2% on average. Its competing phases and elements may have used any of our builds. Put on one zero, their energies agreed within 0.13 meV per atom in nine of ten, but about one magnetic run in fifty ended in another state."}, "notes": ["A learned potential took the relaxation's first steps, and DFT finished it. No distortion of lower symmetry was looked for, except any that an order of spins or orbitals brings, so the crystal may be unstable against one.", "The hull is built from a list of measured and predicted phases of these elements, in the same method. Most of those were relaxed by a learned potential and then loosely by DFT, which in a few left the potential's cell as it was.", "In our tests the cohesive energies of 22 transition metals missed by 0.4 eV per atom on average, and a compound carries its elements' errors in proportion.", "The states at the Fermi level are averaged over about 0.1 eV.", "A label such as Se1 counts that element's sites, in the structure's order.", "Our list of phases has no other structure of this formula, so none was compared.", "Without a U, r²SCAN can turn an insulating sulfide or selenide with moments into a metal, as r²SCAN did GaV₄S₈ in our tests, though most such metals had no gap in HSE06 either."], "caution": "Some of these results are doubtful; see the notes after them.", "values": {"formation_energy_eV_per_atom": -0.357, "energy_above_hull_meV_per_atom": 0, "cohesive_energy_eV_per_atom": 3.7, "band_gap_eV": 0.0, "states_at_fermi_level_per_eV_per_atom": 0.36, "unenhanced_sommerfeld_coefficient_mJ_per_K2_per_mol_of_atoms": 0.85, "density_g_per_cm3": 6.58, "volume_Å3_per_atom": 17.91, "magnetic_order": "ferromagnetic", "kind_of_order_is_decided_in_this_method": true, "net_moment_μB_per_formula_unit": 0.28, "dimensions_of_bonding": 3, "is_polar": false, "nearest_neighbours_Å": {"Co–Se": 2.37, "Cu–Se": 2.37, "Ni–Se": 2.4}, "neighbours": {"Cu": "4 Se (2 at 2.37 and 2 at 2.38 Å) [CuSe₄ tetrahedron]", "Ni": "6 Se (2 at 2.40 and 4 at 2.41 Å) [NiSe₆ octahedron, angles 84 to 96°]", "Co": "6 Se (2 at 2.37 and 4 at 2.38 Å) [CoSe₆ octahedron, angles 84 to 96°]", "Se1": "1 Cu at 2.38 Å, 2 Co at 2.38 Å and 1 Ni at 2.40 Å", "Se2": "1 Co at 2.37 Å, 1 Cu at 2.37 Å and 2 Ni at 2.41 Å"}, "shortest_distances_of_other_pairs_Å": {"Co–Co": 3.52, "Ni–Co": 3.54, "Ni–Ni": 3.57}, "lowest_mixture_of_other_formulas": [{"formula": "Cu3Ni2Co4Se12", "space_group": "C2/m", "share_of_atoms": 0.75, "formation_energy_eV_per_atom": -0.361, "structure_is_from": "the Materials Project"}, {"formula": "CuNi2Se4", "space_group": "Fd-3m", "share_of_atoms": 0.25, "formation_energy_eV_per_atom": -0.337, "structure_is_from": "Alexandria"}], "energy_above_that_mixture_meV_per_atom": -2}, "structure": {"cell": {"a": 7.039, "b": 7.138, "c": 9.982}, "sites": [["Cu", "4e", 0, 0.25, 0.6275], ["Ni", "4a", 0, 0, 0], ["Co", "4c", 0.25, 0.25, 0.25], ["Se", "8h", 0, 0.0265, 0.2401], ["Se", "8i", 0.2283, 0.25, 0.013]], "relaxed_in": "r²SCAN", "before_relaxation": {"source": "a guess, made by putting other elements into another crystal's structure, and relaxing or resizing it with learned potentials", "space_group": "Imma", "cell": {"a": 7.053, "b": 7.12, "c": 10.006}, "sites": [["Cu", "4e", 0, 0.25, 0.6281], ["Ni", "4a", 0, 0, 0], ["Co", "4c", 0.25, 0.25, 0.25], ["Se", "8h", 0, 0.0261, 0.2397], ["Se", "8i", 0.2291, 0.25, 0.013]]}}, "notes_on_the_results": {"notes": ["Through its 4 Se, Cu shares corners with 6 Ni and 6 Co. Through its 6 Se, Ni shares edges with 2 Ni and 4 Co, and corners with 6 Cu. Through its 6 Se, Co shares edges with 4 Ni and 2 Co, and corners with 6 Cu.", "The formation energy is relative to fcc Cu, ferromagnetic fcc Ni, ferromagnetic fcc Co (lower in r²SCAN than its usual form) and trigonal Se.", "The relaxed crystal is itself among the listed phases, one built by analogy with a form of CuNiCoS₄.", "DFT often gives a metal weak moments that the real one lacks, so this one's may not be real."]}, "run_times": {"relaxation_and_ground_state": ["The learned potential PET-OMat, first guess at the structure, which DFT may not use (14 atoms): 9 s on 4 vCPUs (AMD EPYC).", "r²SCAN single point, 2 runs (14 atoms): 15 s (192 k-points, light settings) and 32 s (48 k-points, spin-polarised) on 4 vCPUs (AMD EPYC).", "r²SCAN single point, 10 runs (14 atoms): from 12 s (7×7×7 k-mesh) to 37 s (192 k-points, spin-polarised, light settings) on 16 vCPUs (AMD EPYC), summing to 3.8 min.", "r²SCAN relaxation, 3 runs (14 atoms): from 17 s (180 k-points, 5 steps) to 32 s (7×7×7 k-mesh, spin-polarised, 4 steps) on 16 vCPUs (AMD EPYC), summing to 68 s.", "r²SCAN single point, 4 runs (28 atoms, spin-polarised, light settings): from 1.7 min (96 k-points) to 4.2 min (90 k-points) on 16 vCPUs (AMD EPYC), summing to 12 min.", "r²SCAN single point with band energies (14 atoms, 7×7×7 k-mesh, bands at 152 k-points, spin-polarised): 49 s on 16 vCPUs (AMD EPYC).", "Together these used 4.8 vCPU-hours."]}}